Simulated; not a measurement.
{"series": "On α-AlF₃(01-12) with one added AlF₃ unit, one Al atom takes one HCOO after another", "what_changes": "their number", "about": "These values are gathered from the members' own records, and the series may have further members that aren't given here. A pair of members is compared in the methods that have both. The methods disagree on it if two put it in opposite orders, each by more than any stated margin, and it's otherwise too close to tell if one is within that margin. Signs are counted likewise. A percentage is null where the mean size is within the margin. Agreement between methods doesn't show that they're right.", "quantities": [{"quantity": "the energy to take up the last ligand from its acid, in eV", "methods_and_checks": ["A model of a step in thermal atomic layer etching. Materials and reagents are varied systematically, so this pair needn't be a known or workable etch. Each value is the energy of its equation's right side less the left, so a large positive one is a very unfavourable step. What isn't in square brackets is a gas. Each gas is the one written molecule, though some would condense or form dimers, as those of Al and Ga do strongly. Plane-wave PAW DFT, with no zero-point terms. Learned potentials proposed the structures, r²SCAN+rVV10 converged them, and any other method is a single point on those. RPBE has no dispersion term, so can put a state that dispersion binds, as it does a large adsorbed molecule, far too high. This sort missed our check against the temperatures at which chlorosilanes and TiCl₄ begin to etch fluoride powders, which tests only an order. Over 17 cases, the energy of an atom's whole removal from one flat face in r²SCAN+rVV10 put 28 of 38 like pairs (74%) in the measured order, where the mark was 75% and chance gives 50%. Those cases rest on seven slabs, and no other ligand or sort of surface was tested. With two or more ligands on the atom, one search alone can miss a far lower form. "], "members": [{"member": "1", "note": "[surface] + HCOOH → [Al with 1 HCOO] + HF. With 1 HCOO, the Al atom has moved 4.6 Å from its site. By a learned potential, the surface with 1 HCOO on its Al atom and 1 F fewer is metastable by about 0.5 eV.", "r²SCAN+rVV10": -0.57, "HSE06-D3(BJ)": -0.58, "rev-vdW-DF2": -0.57, "RPBE": -0.27, "ωB97M-V": -0.63}, {"member": "2", "note": "[Al with 1 HCOO] + HCOOH → [Al with 2 HCOO] + HF. With 1 HCOO, the Al atom has moved 4.6 Å from its site. With 2 HCOO, the Al atom has moved 3.7 Å from its site. By a learned potential, the surface with 1 HCOO on its Al atom and 1 F fewer is metastable by about 0.5 eV.", "r²SCAN+rVV10": -0.53, "HSE06-D3(BJ)": -0.49, "rev-vdW-DF2": -0.42, "RPBE": -0.01, "ωB97M-V": -0.54}, {"member": "3", "note": "[Al with 2 HCOO] + HCOOH → [Al with 3 HCOO] + HF. With 2 HCOO, the Al atom has moved 3.7 Å from its site. With 3 HCOO, the Al atom has moved 3.7 Å from its site.", "r²SCAN+rVV10": -0.45, "HSE06-D3(BJ)": -0.39, "rev-vdW-DF2": -0.36, "RPBE": 0.18, "ωB97M-V": -0.51}], "agreement": {"margin": 0.03, "all methods but RPBE": {"on_each_member's_sign": {"agree": 3, "disagree": 0}, "on_each_pair's_order": {"agree": 2, "disagree": 0, "too_close_to_tell": 1}}, "all methods": {"on_each_member's_sign": {"agree": 1, "disagree": 1, "too_close_to_tell": 1}, "on_each_pair's_order": {"agree": 2, "disagree": 0, "too_close_to_tell": 1}}, "HSE06-D3(BJ) against r²SCAN+rVV10": {"on_each_member's_sign": {"agree": 3, "disagree": 0}, "on_each_pair's_order": {"agree": 3, "disagree": 0}, "mean_difference": 0.03, "mean_absolute_difference_as_percent_of_the_mean_size": 7.1, "mean_absolute_difference_in_changes_between_members_as_percent_of_their_mean_size": 58.3}, "rev-vdW-DF2 against r²SCAN+rVV10": {"on_each_member's_sign": {"agree": 3, "disagree": 0}, "on_each_pair's_order": {"agree": 3, "disagree": 0}, "mean_difference": 0.0667, "mean_absolute_difference_as_percent_of_the_mean_size": 12.9, "mean_absolute_difference_in_changes_between_members_as_percent_of_their_mean_size": 91.7}, "ωB97M-V against r²SCAN+rVV10": {"on_each_member's_sign": {"agree": 3, "disagree": 0}, "on_each_pair's_order": {"agree": 2, "disagree": 0, "too_close_to_tell": 1}, "mean_difference": -0.0433, "mean_absolute_difference_as_percent_of_the_mean_size": 8.4, "mean_absolute_difference_in_changes_between_members_as_percent_of_their_mean_size": 41.7}, "RPBE against r²SCAN+rVV10": {"on_each_member's_sign": {"agree": 1, "disagree": 1, "too_close_to_tell": 1}, "on_each_pair's_order": {"agree": 3, "disagree": 0}, "mean_difference": 0.483, "mean_absolute_difference_as_percent_of_the_mean_size": 93.5, "mean_absolute_difference_in_changes_between_members_as_percent_of_their_mean_size": 275.0}}}, {"quantity": "the energy for the atom to leave with its ligands, in eV", "methods_and_checks": ["A model of a step in thermal atomic layer etching. Materials and reagents are varied systematically, so this pair needn't be a known or workable etch. Each value is the energy of its equation's right side less the left, so a large positive one is a very unfavourable step. What isn't in square brackets is a gas. Each gas is the one written molecule, though some would condense or form dimers, as those of Al and Ga do strongly. Plane-wave PAW DFT, with no zero-point terms. Learned potentials proposed the structures, r²SCAN+rVV10 converged them, and any other method is a single point on those. RPBE has no dispersion term, so can put a state that dispersion binds, as it does a large adsorbed molecule, far too high. This sort missed our check against the temperatures at which chlorosilanes and TiCl₄ begin to etch fluoride powders, which tests only an order. Over 17 cases, the energy of an atom's whole removal from one flat face in r²SCAN+rVV10 put 28 of 38 like pairs (74%) in the measured order, where the mark was 75% and chance gives 50%. Those cases rest on seven slabs, and no other ligand or sort of surface was tested. With two or more ligands on the atom, one search alone can miss a far lower form. "], "members": [{"member": "1", "note": "[Al with 1 HCOO] → [vacancy] + AlF₂(HCOO). With 1 HCOO, the Al atom has moved 4.6 Å from its site. By a learned potential, the surface with 1 HCOO on its Al atom and 1 F fewer is metastable by about 0.5 eV.", "r²SCAN+rVV10": 3.72, "HSE06-D3(BJ)": 3.42, "rev-vdW-DF2": 3.16, "RPBE": 1.91, "ωB97M-V": 3.61}, {"member": "2", "note": "[Al with 2 HCOO] → [vacancy] + AlF(HCOO)₂. With 2 HCOO, the Al atom has moved 3.7 Å from its site.", "r²SCAN+rVV10": 4.37, "HSE06-D3(BJ)": 4.05, "rev-vdW-DF2": 3.76, "RPBE": 2.21, "ωB97M-V": 4.27}, {"member": "3", "note": "[Al with 3 HCOO] → [vacancy] + Al(HCOO)₃. With 3 HCOO, the Al atom has moved 3.7 Å from its site.", "r²SCAN+rVV10": 4.85, "HSE06-D3(BJ)": 4.5, "rev-vdW-DF2": 4.22, "RPBE": 2.29, "ωB97M-V": 4.81}], "agreement": {"margin": 0.03, "all methods but RPBE": {"on_each_member's_sign": {"agree": 3, "disagree": 0}, "on_each_pair's_order": {"agree": 3, "disagree": 0}}, "all methods": {"on_each_member's_sign": {"agree": 3, "disagree": 0}, "on_each_pair's_order": {"agree": 3, "disagree": 0}}, "HSE06-D3(BJ) against r²SCAN+rVV10": {"on_each_member's_sign": {"agree": 3, "disagree": 0}, "on_each_pair's_order": {"agree": 3, "disagree": 0}, "mean_difference": -0.323, "mean_absolute_difference_as_percent_of_the_mean_size": 7.5, "mean_absolute_difference_in_changes_between_members_as_percent_of_their_mean_size": 4.4}, "rev-vdW-DF2 against r²SCAN+rVV10": {"on_each_member's_sign": {"agree": 3, "disagree": 0}, "on_each_pair's_order": {"agree": 3, "disagree": 0}, "mean_difference": -0.6, "mean_absolute_difference_as_percent_of_the_mean_size": 13.9, "mean_absolute_difference_in_changes_between_members_as_percent_of_their_mean_size": 6.2}, "ωB97M-V against r²SCAN+rVV10": {"on_each_member's_sign": {"agree": 3, "disagree": 0}, "on_each_pair's_order": {"agree": 3, "disagree": 0}, "mean_difference": -0.0833, "mean_absolute_difference_as_percent_of_the_mean_size": 1.9, "mean_absolute_difference_in_changes_between_members_as_percent_of_their_mean_size": 6.2}, "RPBE against r²SCAN+rVV10": {"on_each_member's_sign": {"agree": 3, "disagree": 0}, "on_each_pair's_order": {"agree": 3, "disagree": 0}, "mean_difference": -2.18, "mean_absolute_difference_as_percent_of_the_mean_size": 50.5, "mean_absolute_difference_in_changes_between_members_as_percent_of_their_mean_size": 66.4}}}, {"quantity": "the energy of the whole removal from this site, in eV", "methods_and_checks": ["A model of a step in thermal atomic layer etching. Materials and reagents are varied systematically, so this pair needn't be a known or workable etch. Each value is the energy of its equation's right side less the left, so a large positive one is a very unfavourable step. What isn't in square brackets is a gas. Each gas is the one written molecule, though some would condense or form dimers, as those of Al and Ga do strongly. Plane-wave PAW DFT, with no zero-point terms. Learned potentials proposed the structures, r²SCAN+rVV10 converged them, and any other method is a single point on those. RPBE has no dispersion term, so can put a state that dispersion binds, as it does a large adsorbed molecule, far too high. This sort missed our check against the temperatures at which chlorosilanes and TiCl₄ begin to etch fluoride powders, which tests only an order. Over 17 cases, the energy of an atom's whole removal from one flat face in r²SCAN+rVV10 put 28 of 38 like pairs (74%) in the measured order, where the mark was 75% and chance gives 50%. Those cases rest on seven slabs, and no other ligand or sort of surface was tested. With two or more ligands on the atom, one search alone can miss a far lower form. "], "members": [{"member": "1", "note": "[surface] + HCOOH → [vacancy] + AlF₂(HCOO) + HF.", "r²SCAN+rVV10": 3.16, "HSE06-D3(BJ)": 2.85, "rev-vdW-DF2": 2.59, "RPBE": 1.64, "ωB97M-V": 2.98}, {"member": "2", "note": "[surface] + 2 HCOOH → [vacancy] + AlF(HCOO)₂ + 2 HF.", "r²SCAN+rVV10": 3.28, "HSE06-D3(BJ)": 2.97, "rev-vdW-DF2": 2.77, "RPBE": 1.92, "ωB97M-V": 3.1}, {"member": "3", "note": "[surface] + 3 HCOOH → [vacancy] + Al(HCOO)₃ + 3 HF.", "r²SCAN+rVV10": 3.3, "HSE06-D3(BJ)": 3.04, "rev-vdW-DF2": 2.87, "RPBE": 2.19, "ωB97M-V": 3.13}], "agreement": {"margin": 0.03, "all methods but RPBE": {"on_each_member's_sign": {"agree": 3, "disagree": 0}, "on_each_pair's_order": {"agree": 2, "disagree": 0, "too_close_to_tell": 1}}, "all methods": {"on_each_member's_sign": {"agree": 3, "disagree": 0}, "on_each_pair's_order": {"agree": 2, "disagree": 0, "too_close_to_tell": 1}}, "HSE06-D3(BJ) against r²SCAN+rVV10": {"on_each_member's_sign": {"agree": 3, "disagree": 0}, "on_each_pair's_order": {"agree": 2, "disagree": 0, "too_close_to_tell": 1}, "mean_difference": -0.293, "mean_absolute_difference_as_percent_of_the_mean_size": 9.0, "mean_absolute_difference_in_changes_between_members_as_percent_of_their_mean_size": 35.7}, "rev-vdW-DF2 against r²SCAN+rVV10": {"on_each_member's_sign": {"agree": 3, "disagree": 0}, "on_each_pair's_order": {"agree": 2, "disagree": 0, "too_close_to_tell": 1}, "mean_difference": -0.503, "mean_absolute_difference_as_percent_of_the_mean_size": 15.5, "mean_absolute_difference_in_changes_between_members_as_percent_of_their_mean_size": 100.0}, "ωB97M-V against r²SCAN+rVV10": {"on_each_member's_sign": {"agree": 3, "disagree": 0}, "on_each_pair's_order": {"agree": 2, "disagree": 0, "too_close_to_tell": 1}, "mean_difference": -0.177, "mean_absolute_difference_as_percent_of_the_mean_size": 5.4, "mean_absolute_difference_in_changes_between_members_as_percent_of_their_mean_size": 7.1}, "RPBE against r²SCAN+rVV10": {"on_each_member's_sign": {"agree": 3, "disagree": 0}, "on_each_pair's_order": {"agree": 2, "disagree": 0, "too_close_to_tell": 1}, "mean_difference": -1.33, "mean_absolute_difference_as_percent_of_the_mean_size": 41.0, "mean_absolute_difference_in_changes_between_members_as_percent_of_their_mean_size": 292.9}}}, {"quantity": "the energy of the whole removal from the bulk crystal, in eV", "methods_and_checks": ["A model of a step in thermal atomic layer etching. Materials and reagents are varied systematically, so this pair needn't be a known or workable etch. Each value is the energy of its equation's right side less the left, so a large positive one is a very unfavourable step. What isn't in square brackets is a gas. Each gas is the one written molecule, though some would condense or form dimers, as those of Al and Ga do strongly. Plane-wave PAW DFT, with no zero-point terms. Learned potentials proposed the structures, r²SCAN+rVV10 converged them, and any other method is a single point on those. RPBE has no dispersion term, so can put a state that dispersion binds, as it does a large adsorbed molecule, far too high. This sort missed our check against the temperatures at which chlorosilanes and TiCl₄ begin to etch fluoride powders, which tests only an order. Over 17 cases, the energy of an atom's whole removal from one flat face in r²SCAN+rVV10 put 28 of 38 like pairs (74%) in the measured order, where the mark was 75% and chance gives 50%. Those cases rest on seven slabs, and no other ligand or sort of surface was tested. With two or more ligands on the atom, one search alone can miss a far lower form. "], "members": [{"member": "1", "note": "[Al's share of the crystal] + HCOOH → AlF₂(HCOO) + HF.", "r²SCAN+rVV10": 3.08, "HSE06-D3(BJ)": 2.79, "rev-vdW-DF2": 2.57, "RPBE": 1.64, "ωB97M-V": 2.92}, {"member": "2", "note": "[Al's share of the crystal] + 2 HCOOH → AlF(HCOO)₂ + 2 HF.", "r²SCAN+rVV10": 3.2, "HSE06-D3(BJ)": 2.92, "rev-vdW-DF2": 2.75, "RPBE": 1.92, "ωB97M-V": 3.04}, {"member": "3", "note": "[Al's share of the crystal] + 3 HCOOH → Al(HCOO)₃ + 3 HF.", "r²SCAN+rVV10": 3.22, "HSE06-D3(BJ)": 2.98, "rev-vdW-DF2": 2.85, "RPBE": 2.19, "ωB97M-V": 3.07}], "agreement": {"margin": 0.03, "all methods but RPBE": {"on_each_member's_sign": {"agree": 3, "disagree": 0}, "on_each_pair's_order": {"agree": 2, "disagree": 0, "too_close_to_tell": 1}}, "all methods": {"on_each_member's_sign": {"agree": 3, "disagree": 0}, "on_each_pair's_order": {"agree": 2, "disagree": 0, "too_close_to_tell": 1}}, "HSE06-D3(BJ) against r²SCAN+rVV10": {"on_each_member's_sign": {"agree": 3, "disagree": 0}, "on_each_pair's_order": {"agree": 2, "disagree": 0, "too_close_to_tell": 1}, "mean_difference": -0.27, "mean_absolute_difference_as_percent_of_the_mean_size": 8.5, "mean_absolute_difference_in_changes_between_members_as_percent_of_their_mean_size": 35.7}, "rev-vdW-DF2 against r²SCAN+rVV10": {"on_each_member's_sign": {"agree": 3, "disagree": 0}, "on_each_pair's_order": {"agree": 2, "disagree": 0, "too_close_to_tell": 1}, "mean_difference": -0.443, "mean_absolute_difference_as_percent_of_the_mean_size": 14.0, "mean_absolute_difference_in_changes_between_members_as_percent_of_their_mean_size": 100.0}, "ωB97M-V against r²SCAN+rVV10": {"on_each_member's_sign": {"agree": 3, "disagree": 0}, "on_each_pair's_order": {"agree": 2, "disagree": 0, "too_close_to_tell": 1}, "mean_difference": -0.157, "mean_absolute_difference_as_percent_of_the_mean_size": 4.9, "mean_absolute_difference_in_changes_between_members_as_percent_of_their_mean_size": 7.1}, "RPBE against r²SCAN+rVV10": {"on_each_member's_sign": {"agree": 3, "disagree": 0}, "on_each_pair's_order": {"agree": 2, "disagree": 0, "too_close_to_tell": 1}, "mean_difference": -1.25, "mean_absolute_difference_as_percent_of_the_mean_size": 39.5, "mean_absolute_difference_in_changes_between_members_as_percent_of_their_mean_size": 292.9}}}]}